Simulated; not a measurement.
{"formula": "TiVRu2", "space_group": "Fm-3m", "property": "optical response and colour of a metal", "method": {"name": "r²SCAN", "program": "dft", "known_error": "In our tests on 21 metals, its reflectance near 633 nm missed the measured one by 4 percentage points in the median, but by 19 to 28 in copper, TiN and AuAl₂, and in an earlier test by 38 in VN."}, "notes": ["The spectrum is that of independent particles, without local fields or spin–orbit coupling. The free electrons' damping isn't calculated, but taken as 0.1 eV. The transitions between bands are smeared by 0.1 eV, and their lifetimes, which would smooth peaks and dips, are left out.", "A reflectance is a flat surface's at normal incidence, and the colour is that of its mirror reflection in daylight. They and ε are means over polarisations. The film is free-standing and has that mean ε, and the sunlight is AM1.5G. The sphere is far smaller than the wavelength, and a value for a range is a mean over photon energy.", "These are the figures of the magnetic order that is given, and can change much with that order. The plasma energy and colour can be far off if the moments are false. Its magnetic order, with its orbitals, has less symmetry than the structure, and so adds to any difference between polarisations. Domains, or warmth, would average that part out.", "The lowest plasmon is taken as the first energy at which ε₁ rises through zero with an ε₂ under 2, or under 5 if that zero is sharp. The strongest peak of energy loss can lie far higher. Over 8 eV ε₁ often grazes zero, so the plasmon can be many eV wide, and another zero could have counted. Its energy hasn't been tested against measurement.", "The remaining notes are on the crystal's structure and ground state.", "r²SCAN can give a metal moments that are too large, or that the real one lacks, and can choose the wrong order."], "caution": "The crystal's structure or ground state is in some doubt; see the notes after the results.", "structure": {"cell": {"a": 6.056}, "sites": [["Ti", "4a", 0, 0, 0], ["V", "4b", 0.5, 0.5, 0.5], ["Ru", "8c", 0.25, 0.25, 0.25]], "relaxed_in": "r²SCAN", "starting_structure": "a calculated one from the Materials Project"}, "values": {"unscreened_plasma_energy_of_free_electrons_eV": 3.27, "polarisation_of_plasmon_and_onset": "in the direction in which the crystal conducts best", "lowest_plasmon_eV": 10.89, "interband_onset_eV": null, "reflectance_percent": {"450 nm": 64, "550 nm": 64, "633 nm": 61, "650 nm": 60}, "permittivity_at_633_nm": {"ε1": 28, "ε2": 41}, "interband_ε2": {"0.5 eV": 69, "0.75 eV": 58, "1 eV": 32, "1.25 eV": 25, "1.5 eV": 27, "2 eV": 44, "3 eV": 31, "5 eV": 14}, "colour_CIELAB": {"L*": 84, "a*": -3, "b*": 0, "C*": 3}, "sunlight_absorbed_by_an_opaque_piece_percent": 39, "daylight_through_a_10_nm_film_percent": 7, "width_of_hyperbolic_range_eV": null, "absorption_of_a_small_sphere_in_water_um2_per_um3": {"400 to 700 nm": 6.2, "700 to 1350 nm": 3.1}, "mean_interband_ε2_from_800_to_2500_nm": 41}, "ground_state": {"method": "r²SCAN", "program": "dft", "energy_above_hull_meV_per_atom": 38, "magnetic_order": "antiferromagnetic"}, "notes_on_the_results": {"notes": ["The free electrons' plasma energy is 3.27 eV (3.4 at 14° from b, 3.4 at 14° from a and 3.0 along c). The plasmon is given for light polarised in the direction in which the crystal conducts best. That polarisation's ε₁ first rises through zero at 0.97 eV, but with an ε₂ of 32 that is too damped to count as a plasmon. The lowest zero that is sharp, or has little loss, is the plasmon at 10.89 eV.", "Up to 8 eV, the mean ε₂ of the transitions between bands has a local peak of 49 at 2.2 eV. For light polarised in the direction in which the crystal conducts best, the ε₂ of the transitions between bands is already over 1 at 0.3 eV, the lowest energy that is looked at, so no onset is given. A clear window, in which it stays under 1 just above the plasmon, is looked for only where the plasmon lies under 5 eV.", "Between 0.5 and 5 eV, a small sphere of it in water absorbs with its most prominent peak at 1.09 eV, where its cross-section for each volume is 3.6 μm² per μm³ and ε is 8.9 + 26i for the polarisation that absorbs most. By 5 eV that cross-section has risen further, to 28. The sphere's plasmon needs ε₁ near −3.5 and a small ε₂.", "From 0.43 eV to 0.91 eV, ε₁ is negative for one polarisation and positive for another. But to count as hyperbolic it has to be larger in size than ε₂ in both, and no such range is 0.05 eV wide. Within that stretch it comes nearest at 0.83 eV, where ε is −7.4 + 48i along a and 10 + 65i along c.", "The order of its spins splits polarisations that the structure makes alike, so its contrast between polarisations and any hyperbolic range may owe something to that order, and aren't given as values.", "The remaining notes are on the crystal's structure and ground state.", "In its magnetic order, a distortion strains the crystal by up to 0.4%, which is averaged out in the structure that is given."]}, "run_times": {"this_property": ["r²SCAN single point with independent-particle optics (8 atoms, 2,048 k-points, 133 bands, k·p interpolation between the k-points, spin-polarised): 1.8 min on 16 vCPUs (AMD EPYC)."]}}